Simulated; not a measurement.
{"what": "The passage of one Ta atom through monolayer 1H-MoS₂ with no defect, at 4% biaxial tension.", "series": ["Metals through monolayer 1H-MoS₂ with no defect, at 4% biaxial tension (the metal changes)", "Ta through monolayer 1H-MoS₂ with no defect, under biaxial tension (the strain changes)"], "method": "Plane-wave PAW DFT in our DFT code, with a smooth cutoff about 450 eV, Gaussian smearing of 0.01 eV, a dipole correction and a search for lower electronic states at each minimum and top. Structures, and every value that names no other method, are from r²SCAN+rVV10 on Γ alone, at its own lattice constant. The values of HSE06+rVV10, rev-vdW-DF2, RPBE are single points at those structures, and not their own minima or saddles. HSE06's rVV10 has our DFT code's own fitted damping. RPBE has no dispersion. Each value under energies includes the change that r²SCAN+rVV10 gave on a Γ-centred 3×3 k-mesh. The periodic cell is neutral, with one guest, and the sheet free-standing, with no substrate, metal film or field. Energies are static, with no zero-point or thermal terms, and with collinear spin and no spin–orbit coupling.", "search": "The learned potential PET-MAD-S 1.6 proposed the structures: it dropped the atom on up to ten spots of each face (or of one, where they're alike) and put it at 16 random places in the sheet, all within 2.5 Å of the cell's middle, and relaxed 10 ways through, of which 1 had its minima relaxed in DFT. The minima and tops given here were then relaxed in r²SCAN+rVV10, with every atom free and the cell fixed, the tops by a climbing elastic band. The atom was also dropped on any of the usual sites that those lacked in r²SCAN+rVV10 itself. The path is the lowest over all those hops, which may be joined through copies by symmetry. Hops that looked far lower than the highest weren't climbed. No path was tried on which the atom stays behind in place of one of the sheet's, so a lower route may exist. The landings and the path were chosen on the coarser k-mesh. In choosing the deepest minimum, one more within 0.15 eV of the lowest was also compared on the finer one.", "lab_check": "The barriers are unchecked, as we found no measured one for a metal's passage through a known opening. Against related measurements, mostly on supported sheets or bulk crystals, r²SCAN+rVV10 missed two of our marks. Taking a top under the free atom's energy plus 0.3 eV as passable, it gave 4 of 5 reported outcomes (3 of them inferred with DFT's help), but not the only one that was blocked, Au at bilayer silica. For K on graphene it gave a binding 46% (0.46 eV) stronger, and a height just over 7% lower, than those on graphite, against marks of 25% and 7%. It met our marks on 6 bond lengths in graphene's holes (1.2% off on average; 4 are EXAFS fits of N-doped carbon powders) and on adatoms' sites and magnetism (5 of 6 right, but not Co's site).", "known_errors": "The search can miss a lower path or minimum. A second one, with other random starts and twice the effort, moved 5 of 58 random cases' barriers by over 0.1 eV: one down by 0.4 eV (53%), and four up by 8 to 14%. Another learned potential led DFT to a barrier over 0.1 eV lower in 2 of 27 (by 4 to 5%), and to such a deeper minimum in 1 of 28 (by 7% of its binding). Cells about twice as large moved 10 barriers by 0.05 eV on average (1.5% of their mean, but 45% of the smallest), and their binding energies by up to 7%, though the cases that depend most on the k-mesh weren't among them. In 4 cases VASP, on the same structures, differed by up to 0.02 eV in the barrier (at most 8%) and up to 0.13 eV in the binding energy (29% of that one).", "definitions": "A minimum counts if the guest has pulled none of the sheet's atoms from its place, or else only where no other was found. A landing is the lowest such one that an atom dropped from that side relaxed into, which can lie within the sheet, or at which the proposed paths stopped at over 2.1 Å from the middle on that side, if the way from there has the same top. A barrier is the path's top over that landing, so it leaves out the energy to get away again afterwards. The binding energy is the free atom's and the empty sheet's, less that of the deepest minimum that counts, which needn't lie on the path. A height is over the sheet's middle plane, as that lies about the atom. The solid metal is bcc Ta.", "empty_sheet": {"cell": "Mo27S54", "unstrained_lattice_constant_A": 3.172, "faces_are_alike": true, "widest_straight_channel_radius_to_the_nuclei_A": 1.9, "cell_moment_muB": {"r²SCAN+rVV10": 0.0, "HSE06+rVV10": 0.0, "rev-vdW-DF2": 0.0, "RPBE": 0.0}, "highest_filled_and_lowest_empty_level_from_the_upper_vacuum_eV": {"r²SCAN+rVV10": [-5.91, -5.02], "HSE06+rVV10": [-6.21, -4.96]}}, "free_atom_moment_muB": {"r²SCAN+rVV10": 3.0, "HSE06+rVV10": 3.0, "rev-vdW-DF2": 3.0, "RPBE": 3.0}, "outcome": "A trap lies on the path, out of which the atom has to climb about 2.7 eV in r²SCAN+rVV10, more than the barrier from above. The highest hop stays outside the sheet, on one face, so the crossing itself is easier than the barrier. In r²SCAN+rVV10 the cell's moment is 1 μB at the upper landing and 5 at the top, so the barrier assumes that the spin changes freely on the way.", "energies": {"barrier_from_above_eV": {"r²SCAN+rVV10": 0.92, "HSE06+rVV10": 0.77, "rev-vdW-DF2": 1.18, "RPBE": 1.03}, "binding_energy_eV": {"r²SCAN+rVV10": 5.53, "HSE06+rVV10": 5.66, "rev-vdW-DF2": 5.38, "RPBE": 4.43}, "top_over_the_free_atom_eV": {"r²SCAN+rVV10": -2.77, "HSE06+rVV10": -2.74, "rev-vdW-DF2": -2.51, "RPBE": -1.79}, "top_over_the_deepest_minimum_eV": {"r²SCAN+rVV10": 2.76, "HSE06+rVV10": 2.92, "rev-vdW-DF2": 2.87, "RPBE": 2.64}, "deepest_minimum_over_the_solid_metal_eV": {"r²SCAN+rVV10": 2.78}, "top_over_the_solid_metal_eV": {"r²SCAN+rVV10": 5.54}}, "landing_from_above": {"nearest_neighbours_A": {"S": [2.24, 2.24, 2.24], "Mo": [3.13, 3.13, 3.13]}, "guest_hirshfeld_moment_muB": 0.83, "guest_bader_charge_e": 1.36, "largest_move_of_a_sheet_atom_A": 0.28, "cell_moment_muB": {"r²SCAN+rVV10": 1.0, "HSE06+rVV10": 1.0, "rev-vdW-DF2": 1.0, "RPBE": 1.0}, "highest_filled_and_lowest_empty_level_from_the_upper_vacuum_eV": {"r²SCAN+rVV10": [-5.11, -4.81], "HSE06+rVV10": [-5.32, -4.75]}}, "top_of_the_path": {"nearest_neighbours_A": {"S": [2.31, 2.31, 2.81], "Mo": [3.14]}, "guest_hirshfeld_moment_muB": 2.56, "guest_bader_charge_e": 1.1, "largest_move_of_a_sheet_atom_A": 0.16, "cell_moment_muB": {"r²SCAN+rVV10": 5.0, "HSE06+rVV10": 5.0, "rev-vdW-DF2": 5.0, "RPBE": 5.0}, "about_the_moments": "On the finer k-mesh r²SCAN+rVV10 gives the cell 4.78 μB, so these moments, and the splitting of any levels, come partly from the coarser one.", "highest_filled_and_lowest_empty_level_from_the_upper_vacuum_eV": {"r²SCAN+rVV10": [-4.86, -4.74], "HSE06+rVV10": [-5.04, -4.65]}, "energy_of_bending_the_sheet_alone_eV": 0.29}, "structures": {"about": "Cartesian positions in Å, from r²SCAN+rVV10, of the guest and of 24 of the sheet's atoms about its way.", "cell": [[14.847, 8.572, 0.0], [-14.847, 8.572, 0.0], [0.0, 0.0, 17.0]], "empty": ["Mo 4.95 -0.95 0.00", "Mo 3.30 1.90 0.00", "S 4.95 0.95 1.52", "S 4.95 0.95 -1.52", "Mo 0.00 1.90 0.00", "S 1.65 0.95 1.52", "S 1.65 0.95 -1.52", "S 0.00 3.81 1.52", "S 0.00 3.81 -1.52", "Mo 0.00 -3.81 0.00", "S 1.65 -4.76 1.52", "S 1.65 -4.76 -1.52", "Mo -1.65 -0.95 0.00", "S 0.00 -1.90 1.52", "S 0.00 -1.90 -1.52", "Mo 3.30 -3.81 0.00", "Mo 1.65 -0.95 0.00", "S 3.30 -1.91 1.52", "S 3.30 -1.91 -1.52", "S -3.30 -1.90 1.52", "S -3.30 -1.90 -1.52", "Mo -3.30 1.91 0.00", "S -1.65 0.95 1.52", "S -1.65 0.95 -1.52"], "landing_from_above": ["Ta 0.00 0.00 2.52", "Mo 4.97 -0.95 0.00", "Mo 3.36 1.94 0.01", "S 5.01 0.96 1.51", "S 4.96 0.95 -1.52", "Mo 0.00 1.93 0.04", "S 1.81 1.05 1.72", "S 1.66 0.96 -1.43", "S 0.00 3.85 1.52", "S 0.00 3.80 -1.49", "Mo 0.00 -3.88 0.01", "S 1.67 -4.82 1.51", "S 1.65 -4.77 -1.52", "Mo -1.67 -0.96 0.04", "S 0.00 -2.10 1.72", "S 0.00 -1.91 -1.43", "Mo 3.31 -3.83 0.00", "Mo 1.67 -0.96 0.04", "S 3.34 -1.93 1.52", "S 3.29 -1.90 -1.49", "S -3.34 -1.93 1.52", "S -3.29 -1.90 -1.49", "Mo -3.36 1.94 0.01", "S -1.81 1.05 1.72", "S -1.66 0.96 -1.43"], "top_of_the_path": ["Ta 0.54 -0.31 2.93", "Mo 4.96 -0.94 0.02", "Mo 3.38 1.96 -0.01", "S 4.99 0.98 1.52", "S 4.98 0.95 -1.52", "Mo -0.01 1.95 0.01", "S 1.70 1.10 1.52", "S 1.67 0.97 -1.47", "S 0.00 3.85 1.52", "S -0.01 3.82 -1.52", "Mo -0.01 -3.91 -0.01", "S 1.65 -4.81 1.52", "S 1.67 -4.78 -1.52", "Mo -1.69 -0.97 0.01", "S -0.10 -2.03 1.52", "S -0.01 -1.93 -1.47", "Mo 3.29 -3.83 0.02", "Mo 1.62 -0.93 0.04", "S 3.29 -1.90 1.54", "S 3.28 -1.89 -1.46", "S -3.34 -1.92 1.52", "S -3.31 -1.90 -1.52", "Mo -3.31 1.91 0.01", "S -1.61 0.93 1.60", "S -1.65 0.95 -1.48"]}, "run_times": ["relaxation with r²SCAN+rVV10 in our DFT code (3 atoms): 6 s on 8 vCPUs (AMD EPYC).", "starting structures, relaxed by the learned potential PET-MAD-S 1.6 (81 atoms): 59 s on 4 vCPUs (AMD EPYC).", "r²SCAN+rVV10 relaxations in our DFT code, with searches for lower electronic states, 14 runs (81 to 82 atoms): 165 to 1,556 s each on 16 vCPUs (AMD EPYC, AMD EPYC 9755, Intel Xeon).", "a search for resting places and paths, by the learned potential PET-MAD-S 1.6 (82 atoms): 2,704 s on 8 vCPUs (AMD EPYC).", "r²SCAN+rVV10 climbing elastic band in our DFT code, with a search for lower electronic states at its top, 4 runs (82 atoms): 1,054 to 6,736 s each on 16 vCPUs (AMD EPYC, Intel Xeon).", "single points in our DFT code, with searches for lower electronic states, by r²SCAN+rVV10, rev-vdW-DF2, RPBE, 6 runs (1 to 82 atoms): 84 to 2,229 s each on 16 vCPUs (AMD EPYC, AMD EPYC 9755, Intel Xeon 6975P-C).", "HSE06+rVV10 single point in our DFT code, started from r²SCAN+rVV10's, with searches for lower electronic states, 3 runs (82 atoms): 69 to 110 s each on one H100.", "single points in our DFT code, with searches for lower electronic states, by r²SCAN+rVV10 (81 atoms): 157 s on 16 vCPUs (Intel Xeon).", "HSE06+rVV10 single point in our DFT code, started from r²SCAN+rVV10's, with searches for lower electronic states, 2 runs (1 to 81 atoms): 16 to 32 s each on one H200.", "r²SCAN+rVV10 relaxation of the solid metal in our DFT code (1 atoms): 20 s on 8 vCPUs (AMD EPYC)."]}